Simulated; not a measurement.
{"formula": "Y2AgAu3", "space_group": "P4mm", "property": "plasma frequency and Fermi velocity", "method": {"name": "r²SCAN", "program": "The DFT code and BoltzTraP2 26.3.1", "known_error": "In our tests on 28 metals, its plasma frequencies missed the measured ones by 13% in the median and were mostly too high, most of all in the magnets Fe and FeSn, at 1.7 and 2.6 times the measured."}, "notes": ["BoltzTraP2 interpolated the bands from 165 irreducible k-points. The sums over the Fermi surface are at 300 K, without spin–orbit coupling. The plasma frequency is Drude's, unscreened. All electrons are taken to have one mean free path λ, which isn't calculated. Correlations that make electrons heavier are left out."], "values": {"plasma_frequency_eV": 4.43, "rms_fermi_velocity_1e5_m_per_s": 6.61, "resistivity_times_mean_free_path_1e-16_ohm_m2": 17.4, "lowest_plasma_frequency_eV": 4.21, "highest_plasma_frequency_eV": 4.54, "resistivity_times_mean_free_path_along_best_axis_1e-16_ohm_m2": 16.7, "resistivity_times_mean_free_path_along_worst_axis_1e-16_ohm_m2": 19.0}, "structure": {"cell": {"a": 3.733, "c": 9.034}, "sites": [["Y", "1a", 0, 0, 0], ["Y", "1b", 0.5, 0.5, 0.4897], ["Ag", "1a", 0, 0, 0.6693], ["Au", "1a", 0, 0, 0.3373], ["Au", "1b", 0.5, 0.5, 0.1591], ["Au", "1b", 0.5, 0.5, 0.8265]], "relaxed_in": "r²SCAN", "starting_structure": "a calculated one from the Open Quantum Materials Database"}, "ground_state": {"method": "r²SCAN", "program": "dft", "energy_above_hull_meV_per_atom": 0, "magnetic_order": "none"}, "notes_on_the_results": {"notes": ["The plasma frequency is 4.54 eV in the ab plane and 4.21 along c, with a root mean square of 4.43. On their own k-mesh, these sums have 0.36 states per eV and atom at the Fermi level.", "The resistivity times λ is 16.7 × 10⁻¹⁶ Ω m² in the ab plane and 19.0 along c, with a harmonic mean of 17.4."]}, "run_times": {"this_property": ["r²SCAN single point with band energies, 2 runs (6 atoms, 384 k-points): 21 s (bands at 72 k-points) and 24 s (bands at 165 k-points) on 4 vCPUs (AMD EPYC).", "r²SCAN single point with band energies (6 atoms, 384 k-points, bands at 320 k-points): 15 s on 16 vCPUs (AMD EPYC).", "BoltzTraP2, band interpolation and Boltzmann transport, 2 runs (6 atoms, 4 bands): 6 s (72 irreducible k-points) and 7 s (165 irreducible k-points) on 4 vCPUs (AMD EPYC).", "Together these used 7.9 vCPU-minutes."]}}